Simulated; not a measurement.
{"formula": "Co4Ga3Al", "space_group": "P4/mmm", "property": "pair of antisites", "of": {"defect": "Al and Ga on each other's sites", "charge": 0}, "method": {"name": "r²SCAN supercell, relaxed in a fixed cell", "program": "dft", "known_error": "It wasn't checked against measurement; in our tests larger cells changed it by up to 0.52 eV, and may change it by more where the two atoms aren't neighbours or leave their sites."}, "notes": ["Two nearby atoms of unlike elements, from among Al, Co and Ga, were exchanged in an antiferromagnetic supercell of 96 atoms that repeats every 10.4 Å, and all atoms were relaxed in the fixed cell.", "An element's sites are numbered in the order in which the structure lists them.", "The remaining notes are on the crystal's structure and ground state.", "r²SCAN can give a metal moments that are too large, or that the real one lacks, and can choose the wrong order."], "structure": {"cell": {"a": 2.872, "c": 11.195}, "sites": [["Co", "2g", 0, 0, 0.1257], ["Co", "2g", 0, 0, 0.3747], ["Ga", "1c", 0.5, 0.5, 0], ["Ga", "2h", 0.5, 0.5, 0.2513], ["Al", "1d", 0.5, 0.5, 0.5]], "relaxed_in": "r²SCAN", "starting_structure": "a calculated one from the Alexandria database"}, "values": {"energy_to_exchange_two_nearby_atoms_eV": -0.01}, "ground_state": {"method": "r²SCAN", "program": "dft", "energy_above_hull_meV_per_atom": 0, "magnetic_order": "antiferromagnetic"}, "notes_on_the_results": {"notes": ["The cheapest pair is Al–Ga1 (5.60 Å), whose exchange takes −0.01 eV. Since that is below zero, the crystal is lower with some atoms exchanged than in this order.", "The mean distance to the atoms that were nearest to each site goes from 2.47 to 2.46 Å with Ga on Al's site (8 Co) and from 2.47 to 2.47 Å with Al on Ga1's site (8 Co).", "A learned potential (PET-OMat) gave DFT its first guesses, and found no other low minimum by pushing the atoms around this pair, leaving aside any in which it goes back. Also relaxed: Al–Ga1 (6.29 Å), at the same energy; Al–Ga2 (2.78 Å), 0.02 eV higher. Further pairs were relaxed only with that potential, which puts Co1–Ga1 (2.47 Å), Co1–Ga2 (2.47 Å), Co2–Ga2 (2.46 Å) and 3 more higher, though it can misrank them."]}, "run_times": {"this_property": ["The learned potential PET-OMat, relaxations of a supercell with an antisite pair (96 atoms, 9 defect positions): 35 s on 16 vCPUs (Intel Xeon).", "r²SCAN relaxation in a fixed cell, 4 runs (96 atoms, 18 k-points, spin-polarised): from 6.7 min (4 steps) to 8.2 min (3 steps) on 16 vCPUs (Intel Xeon), summing to 30 min.", "r²SCAN single point (8 atoms, 1,800 k-points, spin-polarised): 2.0 min on 16 vCPUs (Intel Xeon).", "r²SCAN single point (8 atoms, 216 k-points, spin-polarised): 35 s on 4 vCPUs (Intel Xeon).", "r²SCAN single point, 3 runs (96 atoms, 150 k-points, spin-polarised): 18 to 24 min each on 32 vCPUs (Intel Xeon), summing to 62 min.", "Together these used 42 vCPU-hours.", "Its runs, timed or not, include those on the perfect crystal."]}}